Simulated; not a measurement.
{"formula": "HfCo7", "space_group": "P4/mmm", "property": "relaxed structure and formation energy", "method": {"name": "r²SCAN", "program": "dft", "known_error": "On magnetic metals in our tests, it missed measured formation enthalpies by 0.08 eV per atom and volumes by 2% on average. Its competing phases and elements may have used any of our builds. Put on one zero, their energies agreed within 0.13 meV per atom in nine of ten, but about one magnetic run in fifty ended in another state."}, "notes": ["A learned potential took the relaxation's first steps, and DFT finished it. No distortion of lower symmetry was looked for, except any that an order of spins or orbitals brings, so the crystal may be unstable against one.", "The values with spin–orbit coupling rest on a further run, with no atom moved and the spins started along c. All the others leave it out.", "The hull is built from a list of measured and predicted phases of these elements, in the same method. Most of those were relaxed by a learned potential and then loosely by DFT, which in a few left the potential's cell as it was.", "In our tests the cohesive energies of 22 transition metals missed by 0.4 eV per atom on average, and a compound carries its elements' errors in proportion.", "The states at the Fermi level are averaged over about 0.1 eV.", "A label such as Co1 counts that element's sites, in the structure's order.", "The formation energy is relative to hcp Hf and ferromagnetic fcc Co (lower in r²SCAN than its usual form).", "Our list of phases has no other structure of this formula, so none was compared.", "The relaxed crystal is itself among the listed phases, one from the Materials Project.", "r²SCAN puts the magnetic metals Cr, Fe and Co too low in energy beside many of their compounds, so one that has been made can seem unstable, most of all where that element is among its competing phases. In our tests, the formation energies of CoSb, Co₂P, Zr₂Co, HfCo₂, FeGe, FeSi and Cr₃Si lay about 0.1 to 0.2 eV per atom above measured ones, but those of Pt's alloys with Cr or Fe (CrPt₃, FePt, FePt₃ and Fe₃Pt) lay about as far below.", "r²SCAN can give a metal moments that are too large, or that the real one lacks, and can choose the wrong order."], "structure": {"cell": {"a": 5.158, "c": 3.57}, "sites": [["Hf", "1a", 0, 0, 0], ["Co", "1c", 0.5, 0.5, 0], ["Co", "2f", 0, 0.5, 0], ["Co", "4k", 0.2664, 0.2664, 0.5]], "relaxed_in": "r²SCAN", "before_relaxation": {"source": "a calculated one from the Alexandria database", "space_group": "P4/mmm", "cell": {"a": 5.177, "c": 3.572}, "sites": [["Hf", "1a", 0, 0, 0], ["Co", "1c", 0.5, 0.5, 0], ["Co", "2f", 0, 0.5, 0], ["Co", "4k", 0.268, 0.268, 0.5]]}}, "values": {"formation_energy_eV_per_atom": -0.002, "energy_above_hull_meV_per_atom": 126, "cohesive_energy_eV_per_atom": 4.93, "band_gap_eV": 0.0, "states_at_fermi_level_per_eV_per_atom": 0.58, "unenhanced_sommerfeld_coefficient_mJ_per_K2_per_mol_of_atoms": 1.36, "density_g_per_cm3": 10.33, "volume_Å3_per_atom": 11.87, "magnetic_order": "ferromagnetic", "kind_of_order_is_decided_in_this_method": true, "net_moment_μB_per_formula_unit": 10.4, "formation_energy_with_spin_orbit_eV_per_atom": -0.005, "band_gap_with_spin_orbit_eV": 0.0, "states_at_fermi_level_with_spin_orbit_per_eV_per_atom": 0.57, "dimensions_of_bonding": 3, "is_polar": false, "nearest_neighbours_Å": {"Co–Co": 2.41, "Hf–Co": 2.58}, "neighbours": {"Hf": "12 Co (4 at 2.58 and 8 at 2.64 Å) [cuboctahedron]", "Co1": "12 Co (8 at 2.47 and 4 at 2.58 Å) [cuboctahedron]", "Co2": "10 Co (8 at 2.55 and 2 at 2.58 Å) and 2 Hf at 2.58 Å [cuboctahedron]", "Co3": "10 Co at 2.41 to 2.75 Å and 2 Hf at 2.64 Å [cuboctahedron]"}, "shortest_distances_of_other_pairs_Å": {"Hf–Hf": 3.57}, "lowest_mixture_of_other_formulas": [{"formula": "Hf6Co23", "space_group": "Fm-3m", "share_of_atoms": 0.604, "formation_energy_eV_per_atom": -0.211, "structure_is_from": "the Materials Project"}, {"formula": "Co", "share_of_atoms": 0.396}], "energy_above_that_mixture_meV_per_atom": 126}, "measured": ["Measured on Co7Hf (hexagonal): saturation moment per atom 0.997 μB."], "run_times": {"relaxation_and_ground_state": ["The learned potential PET-OMat, first guess at the structure, which DFT may not use (8 atoms): 7 s on 4 vCPUs (AMD EPYC).", "r²SCAN single point, 2 runs (8 atoms, spin-polarised): 43 s (175 k-points) and 48 s (320 k-points, light settings) on 4 vCPUs (Intel Xeon).", "r²SCAN relaxation, 6 runs (spin-polarised): from 6 s (8 atoms, 384 k-points, 2 steps) to 24 s (8 atoms, 384 k-points, 8 steps) on 16 vCPUs, summing to 79 s.", "r²SCAN single point, 14 runs: from 9 s (8 atoms, 320 k-points, light settings) to 8.4 min (16 atoms, 160 k-points, spin-polarised, light settings) on 4 vCPUs (Intel Xeon), summing to 18 min.", "r²SCAN single point, 7 runs (spin-polarised): from 18 s to 80 s (both of those: 16 atoms, 192 k-points, light settings) on 16 vCPUs, summing to 4.2 min.", "r²SCAN single point with band energies (8 atoms, 882 k-points, bands at 228 k-points, spin-polarised): 10 s on 16 vCPUs (AMD EPYC).", "r²SCAN single point with density of states (8 atoms, 250 k-points, 2,000-point k-mesh for the density of states, spin-polarised): 17 s on 16 vCPUs (Intel Xeon).", "r²SCAN+SOC single point with density of states (8 atoms, 250 k-points, 2,000-point k-mesh for the density of states): 70 s on 16 vCPUs (Intel Xeon).", "Together these used 3.2 vCPU-hours."]}}